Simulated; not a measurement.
{"formula": "MgZnS2", "space_group": "P-4m2", "property": "point defect", "of": {"defect": "Al on Mg's site"}, "method": {"name": "r²SCAN supercell at one k-point, searched from several starting structures in PBEsol, corrected for its size, and set against HSE06's band edges", "program": "VASP 6.6.1, with our DFT code for the band edges and the permittivity, and pydefect 0.10.1 for the correction", "known_error": "Twenty donors' levels were 0.15 eV from measured ones on average, but the seven deeper than 0.1 eV were 0.4 off and the worst 1.4; formation energies were 0.5 eV off for Schottky and Frenkel pairs, nearly all in halides, and a like calculation of neutral oxygen vacancies was 0.8 eV off."}, "notes": ["Charges from +1 to −1 were calculated, in a supercell of 48 atoms whose images lie 10.3 Å apart. There, at one mean-value k-point, away from Γ, VASP relaxed nine defect structures with PBEsol, and then, with r²SCAN, the best at each charge that the defect held. A relaxation stops, often at its first step in the second functional, once it is predicted to gain under 4 meV more in the first or 8 meV in the second, and that gain is counted. One that runs out of steps may have up to 50 meV left. The size correction (after Kumagai and Oba) uses a static permittivity of 7.2 to 7.5 by axis.", "The remaining notes are on the crystal's structure and ground state.", "The gap in r²SCAN is typically 20 to 30% too narrow, by our tests."], "caution": "Some of these results are doubtful; see the notes after them.", "structure": {"cell": {"a": 3.901, "c": 5.545}, "sites": [["Mg", "1a", 0, 0, 0], ["Zn", "1c", 0.5, 0.5, 0.5], ["S", "2g", 0, 0.5, 0.2626]], "relaxed_in": "r²SCAN", "starting_structure": "a calculated one from the Materials Project"}, "values": {"host_band_gap_eV": 3.81, "stable_charges": [1, 0], "transition_levels": [{"charges": "+1/0", "above_valence_band_eV": 3.75, "below_conduction_band_eV": 0.06, "kind": "shallow donor"}], "formation_energy_with_fermi_level_at_valence_band_top_eV": {"+1": -2.52, "0": 1.23, "-1": 5.17}, "formation_energy_with_fermi_level_in_mid_gap_eV": -0.61, "growth_for_these_energies": {"favours_the_defect": "most", "chemical_potentials_from_elements_at_0_K_eV": {"Al": -0.28, "Mg": -1.39}, "in_equilibrium_with": ["the phases into which the crystal would decompose, in its place", "elemental Zn", "solid MgS from the Materials Project", "solid ZnS from the Materials Project", "solid ZnAl₂S₄ from the Materials Project"]}}, "ground_state": {"method": "r²SCAN", "program": "our DFT code", "energy_above_hull_meV_per_atom": 31, "magnetic_order": "none"}, "notes_on_the_results": {"notes": ["Aligned by the mean electrostatic potential, HSE06's valence-band top lies 0.46 eV below r²SCAN's, and its conduction-band bottom 0.13 eV above r²SCAN's, whose gap is 3.22 eV with the supercell's settings. Unless it is said below, a deep level stays put while those edges move, so its depth changes by that edge's shift.", "The level (+1/0) is shallow: no deeper state of its electron was found by a search that began in PBEsol, and a hydrogen-like model with a calculated band mass of 0.24 free-electron masses binds it by roughly 0.06 eV. No negative state was found to be stable in the gap (though the crossing (+1/−1) lies only 0.03 eV inside the conduction band).", "At a charge of +1, it has 4 S at 2.29 Å, where Mg had 4 S at 2.43 Å.", "At a charge of −1 it or the atoms near it can rearrange, but the best such structure that was found misses being stable by 0.13 eV where it comes nearest: it has 4 S at 2.33 to 2.61 Å and 1 Zn at 2.48 Å, where Mg had 4 S at 2.43 Å, and lies 0.5 Å off the site, and one Zn atom has moved 1.2 Å towards the defect's site.", "These energies put the crystal 31 meV per atom above its competing phases of other formulas, so it is taken as level with them, which narrows the chemical potentials' range or fixes them.", "With the Fermi level less than 2.52 eV above the valence-band top its energy is below zero, so it would form until it had pushed the Fermi level back.", "Only the nearest neighbours are listed, so longer bonds may be left out. HSE06 often makes so wide a gap too narrow, by a few tenths of an eV or, in the widest, by over 2 eV, so levels may lie further from one edge or both than is given, and one just inside the true gap may be missed. The edges' error also passes into the formation energies of charged states, and of those with a shallow or localised carrier."]}, "run_times": {"this_property": ["Our DFT code, r²SCAN single point (4 atoms, 96 k-points): 4 s on 4 vCPUs (AMD EPYC).", "Our DFT code, HSE06 single point (4 atoms, 64 k-points): 4 s on 16 vCPUs (AMD EPYC).", "Our DFT code, r²SCAN single point with band energies (4 atoms, 216 k-points, bands at 4 k-points): 5 s on 4 vCPUs (Intel Xeon 6975P-C).", "Our DFT code, r²SCAN DFPT Γ-point phonons, permittivity and Born charges with their ground state (4 atoms, 96 k-points, further k-points of its own for the field's response): 24 s on 4 vCPUs (Intel Xeon 6975P-C).", "pydefect, finite-size charge corrections, 11 runs: 2 to 3 s each on 4 vCPUs, summing to 23 s.", "Its runs, timed or not, include those on the perfect crystal, and any on an element, but not those behind its hull of competing phases."]}}